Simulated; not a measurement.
{"formula": "HfTaGa6", "space_group": "P4/mmm", "property": "plasma frequency and Fermi velocity", "method": {"name": "r²SCAN", "program": "The DFT code and BoltzTraP2 26.3.1", "known_error": "In our tests on 28 metals, its plasma frequencies missed the measured ones by 13% in the median and were mostly too high, most of all in the magnets Fe and FeSn, at 1.7 and 2.6 times the measured."}, "notes": ["BoltzTraP2 interpolated the bands from 164 irreducible k-points. The sums over the Fermi surface are at 300 K, without spin–orbit coupling. The plasma frequency is Drude's, unscreened. All electrons are taken to have one mean free path λ, which isn't calculated. Correlations that make electrons heavier are left out."], "structure": {"cell": {"a": 3.815, "c": 8.868}, "sites": [["Hf", "1a", 0, 0, 0], ["Ta", "1d", 0.5, 0.5, 0.5], ["Ga", "1b", 0, 0, 0.5], ["Ga", "1c", 0.5, 0.5, 0], ["Ga", "4i", 0, 0.5, 0.2544]], "relaxed_in": "r²SCAN", "starting_structure": "a calculated one, made by putting other elements into a structure from the Materials Project or the Crystallography Open Database and relaxing it with the learned potential PET-OMat"}, "values": {"plasma_frequency_eV": 3.6, "rms_fermi_velocity_1e5_m_per_s": 7.22, "resistivity_times_mean_free_path_1e-16_ohm_m2": 28.6, "lowest_plasma_frequency_eV": 3.22, "highest_plasma_frequency_eV": 3.77, "resistivity_times_mean_free_path_along_best_axis_1e-16_ohm_m2": 26.1, "resistivity_times_mean_free_path_along_worst_axis_1e-16_ohm_m2": 35.4}, "ground_state": {"method": "r²SCAN", "program": "dft", "energy_above_hull_meV_per_atom": 0, "magnetic_order": "none"}, "notes_on_the_results": {"notes": ["The plasma frequency is 3.77 eV in the ab plane and 3.22 along c, with a root mean square of 3.60. On their own k-mesh, these sums have 0.15 states per eV and atom at the Fermi level.", "The resistivity times λ is 26.1 × 10⁻¹⁶ Ω m² in the ab plane and 35.4 along c, with a harmonic mean of 28.6."]}, "run_times": {"this_property": ["r²SCAN single point with band energies, 2 runs (8 atoms, 384 k-points): 14 s (bands at 72 k-points) and 16 s (bands at 164 k-points) on 4 vCPUs (AMD EPYC).", "r²SCAN single point with band energies (8 atoms, 384 k-points, bands at 320 k-points): 10 s on 16 vCPUs (AMD EPYC).", "BoltzTraP2, band interpolation and Boltzmann transport, 2 runs (8 atoms, 4 bands): 6 s (72 irreducible k-points) and 6 s (164 irreducible k-points) on 4 vCPUs (AMD EPYC).", "Together these used 5.5 vCPU-minutes."]}}